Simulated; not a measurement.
{"formula": "Sr3Cu2TaO9", "space_group": "P-3m1", "property": "band gap", "method": {"name": "HSE06, without phonons or spin–orbit coupling", "program": "dft", "known_error": "In our tests HSE06 left no gap in two magnets that are measured to have one of about 1 eV or more."}, "notes": ["The calculation keeps the crystal's symmetry, so it could miss a gap that needs orbitals or charges to order, or atoms to pair.", "The remaining notes are on the crystal's structure and ground state.", "Without a U, r²SCAN can turn an insulating oxide or halide with moments into a metal.", "r²SCAN can give a metal moments that are too large, or that the real one lacks, and can choose the wrong order."], "structure": {"cell": {"a": 5.504, "c": 6.756}, "sites": [["Sr", "1a", 0, 0, 0], ["Sr", "2d", "1/3", "2/3", 0.3143], ["Cu", "2d", "1/3", "2/3", 0.8376], ["Ta", "1b", 0, 0, 0.5], ["O", "3e", 0.5, 0, 0], ["O", "6i", 0.1674, 0.8326, 0.6686]], "relaxed_in": "r²SCAN", "starting_structure": "a calculated one from the Alexandria database"}, "values": {"band_gap_eV": 0.0, "sizes_of_the_largest_moments_within_atomic_spheres_μB": {"Cu": 0.88}}, "ground_state": {"method": "r²SCAN", "program": "dft", "energy_above_hull_meV_per_atom": 73, "band_gap_eV": 0.0, "band_gap_with_spin_orbit_eV": 0.0, "magnetic_order": "antiferromagnetic"}, "run_times": {"this_property": ["HSE06 single point with band energies, 2 runs (30 atoms, 50 k-points, bands at 9 k-points, spin-polarised): 1.8 to 3.0 min each on 32 vCPUs (Intel Xeon).", "PBEsol+U single point, 3 runs (30 atoms, 9 k-points, spin-polarised): 9 to 11 s each on 4 vCPUs (AMD EPYC), summing to 30 s.", "PBEsol+U search for the lowest filling of the orbitals (30 atoms, 9 k-points, spin-polarised, light settings): 1.9 min on 4 vCPUs (AMD EPYC).", "Together these used 2.7 vCPU-hours."]}}